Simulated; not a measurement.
{"formula": "VCuSb", "space_group": "P4/nmm", "property": "optical response and colour of a metal", "method": {"name": "r²SCAN", "program": "dft", "known_error": "In our tests on 21 metals, its reflectance near 633 nm missed the measured one by 4 percentage points in the median, but by 19 to 28 in copper, TiN and AuAl₂, and in an earlier test by 38 in VN."}, "notes": ["The spectrum is that of independent particles, without local fields or spin–orbit coupling. The free electrons' damping isn't calculated, but taken as 0.1 eV. The transitions between bands are smeared by 0.1 eV, and their lifetimes, which would smooth peaks and dips, are left out.", "A reflectance is a flat surface's at normal incidence, and the colour is that of its mirror reflection in daylight. They and ε are means over polarisations. The film is free-standing and has that mean ε, and the sunlight is AM1.5G. The sphere is far smaller than the wavelength, and a value for a range is a mean over photon energy. The dip is the lowest clear local minimum from 390 to 750 nm, and its place is only rough.", "r²SCAN puts the filled d bands of Cu too high, so any transitions from them begin too low, in a true metal by some tenths of an eV. These are the figures of the magnetic order that is given, and can change much with that order. The plasma energy and colour can be far off if the moments are false.", "The lowest plasmon is taken as the first energy at which ε₁ rises through zero with an ε₂ under 2, or under 5 if that zero is sharp. The strongest peak of energy loss can lie far higher. Over 8 eV ε₁ often grazes zero, so the plasmon can be many eV wide, and another zero could have counted. Its energy hasn't been tested against measurement."], "caution": "The crystal's structure or ground state is in some doubt; see the notes after the results.", "values": {"unscreened_plasma_energy_of_free_electrons_eV": 3.91, "least_unscreened_plasma_energy_over_polarisations_eV": 2.05, "polarisation_of_plasmon_and_onset": "across c", "lowest_plasmon_eV": 16.74, "interband_onset_eV": null, "reflectance_percent": {"450 nm": 49, "550 nm": 47, "633 nm": 48, "650 nm": 49}, "permittivity_at_633_nm": {"ε1": 7.2, "ε2": 18}, "dip_in_reflectance": {"wavelength_nm": 540, "reflectance_percent": 47}, "interband_ε2": {"0.5 eV": 30, "0.75 eV": 26, "1 eV": 23, "1.25 eV": 16, "1.5 eV": 18, "2 eV": 18, "3 eV": 18, "5 eV": 13}, "colour_CIELAB": {"L*": 75, "a*": 1, "b*": -2, "C*": 2}, "sunlight_absorbed_by_an_opaque_piece_percent": 49, "daylight_through_a_10_nm_film_percent": 24, "width_of_hyperbolic_range_eV": 0.0, "absorption_of_a_small_sphere_in_water_um2_per_um3": {"400 to 700 nm": 11, "700 to 1350 nm": 5.4}, "mean_interband_ε2_from_800_to_2500_nm": 22}, "structure": {"origin_choice": 2, "cell": {"a": 3.907, "c": 6.559}, "sites": [["V", "2a", 0.75, 0.25, 0], ["Cu", "2c", 0.25, 0.25, 0.2824], ["Sb", "2c", 0.25, 0.25, 0.6936]], "relaxed_in": "r²SCAN", "starting_structure": "a calculated one from the Alexandria database"}, "ground_state": {"method": "r²SCAN", "program": "dft", "energy_above_hull_meV_per_atom": 44, "magnetic_order": "antiferromagnetic"}, "notes_on_the_results": {"notes": ["The free electrons' plasma energy is 3.91 eV (4.6 across c and 2.0 along c). The plasmon is given for light polarised across c, where the crystal conducts best. That polarisation's ε₁ first rises through zero at 1.18 eV, but with an ε₂ of 18 that is too damped to count as a plasmon. The lowest zero that is sharp, or has little loss, is the plasmon at 16.74 eV.", "Up to 8 eV, the mean ε₂ of the transitions between bands has a local peak of 21 at 1.7 eV. For light polarised across c, the ε₂ of the transitions between bands is already over 1 at 0.3 eV, the lowest energy that is looked at, so no onset is given. A clear window, in which it stays under 1 just above the plasmon, is looked for only where the plasmon lies under 5 eV.", "At 633 nm, depending on the polarisation, it reflects 50% across c and 45% along c, a contrast of 5 points.", "The absorption of a small sphere of it in water has no strong, clear peak between 0.5 and 5 eV, but rises to 41 μm² per μm³ by 5 eV. The sphere's plasmon needs ε₁ near −3.5 and a small ε₂.", "From 0.34 eV to 1.18 eV, ε₁ is negative for one polarisation and positive for another, and that is the widest of several such stretches. But to count as hyperbolic it has to be larger in size than ε₂ in both, and no such range is 0.05 eV wide. Within that stretch it comes nearest at 0.62 eV, where ε is −29 + 37i across c and 18 + 24i along c.", "The remaining notes are on the crystal's structure and ground state.", "Only some starts reach its moments, and DFT often gives such a metal moments that the real one lacks, so this one's may not be real."]}, "run_times": {"this_property": ["r²SCAN single point with independent-particle optics (6 atoms, 968 k-points, 484-point k-mesh for the optics, 89 bands, k·p interpolation between the k-points, spin-polarised): 2.1 min on 4 vCPUs (AMD EPYC)."]}}